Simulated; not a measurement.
{"formula": "SrSn3Te4", "space_group": "P4/mmm", "property": "spin–orbit splittings at the band edges", "method": {"name": "r²SCAN with spin–orbit coupling", "program": "dft", "known_error": "In our tests on 11 semiconductors with no atom heavier than tellurium, r²SCAN's split-off energies were typically 5% under the measured ones (in Carrier and Wei, arXiv:cond-mat/0403409), while its gaps are usually too narrow, and its spin splittings have had only one test against measurement (Sakano et al., arXiv:1205.3005)."}, "notes": ["The bands, and so the gap, were made self-consistent with spin–orbit coupling, with no atom moved.", "The crystal has an inversion, which with time reversal keeps every level twofold, so no band's spins are split.", "The remaining notes are on the crystal's structure and ground state.", "The ground state's two gaps alone don't show whether spin–orbit coupling has inverted the bands.", "With spin–orbit coupling a gap in r²SCAN+rVV10 is usually too narrow, unless the bands are inverted, so it needn't be nearer the real one than the gap without."], "caution": "Some of these results are doubtful; see the notes after them.", "structure": {"cell": {"a": 4.54, "c": 12.906}, "sites": [["Sr", "1a", 0, 0, 0], ["Sn", "1b", 0, 0, 0.5], ["Sn", "2h", 0.5, 0.5, 0.2534], ["Te", "1c", 0.5, 0.5, 0], ["Te", "1d", 0.5, 0.5, 0.5], ["Te", "2g", 0, 0, 0.2566]], "relaxed_in": "r²SCAN+rVV10", "starting_structure": "a calculated one, made by putting other elements into a structure from the Materials Project or the Crystallography Open Database and relaxing it with the learned potential PET-OMat"}, "values": {"r²SCAN_gap_without_the_coupling_eV": 0.39, "r²SCAN_gap_with_the_coupling_eV": 0.13, "valence_top_at": "X", "conduction_bottom_at": "X", "valence_spin_splitting_meV": 0, "valence_spin_splitting_coefficient_α_eV_Å": 0, "conduction_spin_splitting_meV": 0, "conduction_spin_splitting_coefficient_α_eV_Å": 0}, "ground_state": {"method": "r²SCAN+rVV10", "program": "dft", "energy_above_hull_meV_per_atom": 28, "magnetic_order": "none"}, "notes_on_the_results": {"notes": ["In so narrow a gap the coupling may have inverted the bands, which this calculation doesn't check.", "Without the coupling, the conduction edge at X has three levels within 170 meV. With it, the second pair of levels there lies 378 meV higher than the first, and the third 513 meV higher. The closest fit to one threefold level has a split-off energy of 429 meV. That doesn't count as a value, since the coupling may have carried them past the other edge.", "Without the coupling, the valence edge isn't a threefold level that lies clear of the other bands, so it gets no split-off energy.", "The remaining notes are on the crystal's structure and ground state.", "In r²SCAN+rVV10, a gap as narrow as this crystal's is often half the real one, or less."]}, "run_times": {"this_property": ["r²SCAN single point, 2 runs (8 atoms): 7 s (32 k-points) and 14 s (128 k-points) on 4 vCPUs (AMD EPYC).", "r²SCAN single point with band energies, 3 runs (8 atoms, 100 k-points): from 10 s (bands at 13 k-points) to 27 s (bands at 69 k-points) on 4 vCPUs (AMD EPYC), summing to 54 s.", "r²SCAN+SOC single point with band energies (8 atoms, 72 k-points, with a search for the band edges over many further k-points): 30 s on 16 vCPUs (AMD EPYC).", "Together these used 13 vCPU-minutes."]}}